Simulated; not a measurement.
{"formula": "Zr6P2O", "space_group": "C2/m", "property": "optical response and colour of a metal", "method": {"name": "r²SCAN", "program": "dft", "known_error": "In our tests on 21 metals, its reflectance near 633 nm missed the measured one by 4 percentage points in the median, but by 19 to 28 in copper, TiN and AuAl₂, and in an earlier test by 38 in VN."}, "notes": ["The spectrum is that of independent particles, without local fields or spin–orbit coupling. The free electrons' damping isn't calculated, but taken as 0.1 eV. The transitions between bands are smeared by 0.1 eV, and their lifetimes, which would smooth peaks and dips, are left out.", "A reflectance is a flat surface's at normal incidence, and the colour is that of its mirror reflection in daylight. They and ε are means over polarisations. The film is free-standing and has that mean ε, and the sunlight is AM1.5G. The sphere is far smaller than the wavelength, and a value for a range is a mean over photon energy.", "The lowest plasmon is taken as the first energy at which ε₁ rises through zero with an ε₂ under 2, or under 5 if that zero is sharp. The strongest peak of energy loss can lie far higher. Over 8 eV ε₁ often grazes zero, so the plasmon can be many eV wide, and another zero could have counted. Its energy hasn't been tested against measurement."], "values": {"unscreened_plasma_energy_of_free_electrons_eV": 2.82, "least_unscreened_plasma_energy_over_polarisations_eV": 1.96, "polarisation_of_plasmon_and_onset": "in the direction in which the crystal conducts best", "lowest_plasmon_eV": 17.79, "interband_onset_eV": null, "reflectance_percent": {"450 nm": 52, "550 nm": 53, "633 nm": 53, "650 nm": 54}, "permittivity_at_633_nm": {"ε1": 1.5, "ε2": 21}, "interband_ε2": {"0.5 eV": 63, "0.75 eV": 45, "1 eV": 32, "1.25 eV": 28, "1.5 eV": 24, "2 eV": 21, "3 eV": 13, "5 eV": 9.8}, "colour_CIELAB": {"L*": 78, "a*": -1, "b*": 1, "C*": 1}, "sunlight_absorbed_by_an_opaque_piece_percent": 44, "daylight_through_a_10_nm_film_percent": 22, "width_of_hyperbolic_range_eV": 0.0, "absorption_of_a_small_sphere_in_water_um2_per_um3": {"400 to 700 nm": 15, "700 to 1350 nm": 5.0}, "mean_interband_ε2_from_800_to_2500_nm": 37}, "structure": {"cell": {"a": 10.82, "b": 3.531, "c": 8.378, "beta": 91.97}, "sites": [["Zr", "4i", 0.0625, 0, 0.7457], ["Zr", "4i", 0.3594, 0, 0.5587], ["Zr", "4i", 0.3622, 0, 0.9509], ["P", "4i", 0.2474, 0, 0.2506], ["O", "2a", 0, 0, 0]], "relaxed_in": "r²SCAN", "starting_structure": "a calculated one from the Materials Project"}, "ground_state": {"method": "r²SCAN", "program": "dft", "energy_above_hull_meV_per_atom": 24, "magnetic_order": "none"}, "notes_on_the_results": {"notes": ["The free electrons' plasma energy is 2.82 eV (3.2 along c, 3.1 along b and 2.0 perpendicular to the bc plane). The plasmon is given for light polarised in the direction in which the crystal conducts best. That polarisation's ε₁ first rises through zero at 1.17 eV, but with an ε₂ of 28 that is too damped to count as a plasmon. The lowest zero that is sharp, or has little loss, is the plasmon at 17.79 eV.", "For light polarised in the direction in which the crystal conducts best, the ε₂ of the transitions between bands is already over 1 at 0.3 eV, the lowest energy that is looked at, so no onset is given. A clear window, in which it stays under 1 just above the plasmon, is looked for only where the plasmon lies under 5 eV.", "At 633 nm, by axis, ε is −0.31 + 21i at 40° from c, 0.41 + 23i along b and 4.3 + 21i at 38° from a. Depending on the polarisation, the reflectance runs from 50 to 55%, a contrast of 6 points by the unrounded values.", "The absorption of a small sphere of it in water has no strong, clear peak between 0.5 and 5 eV, but rises to 46 μm² per μm³ by 5 eV. The sphere's plasmon needs ε₁ near −3.5 and a small ε₂.", "From 2.23 eV to 3.78 eV, ε₁ is negative for one polarisation and positive for another, and that is the widest of several such stretches. But to count as hyperbolic it has to be larger in size than ε₂ in both, and no such range is 0.05 eV wide. Within that stretch it comes nearest at 3.45 eV, where ε is −1.6 + 11i at 38° from a and 1.6 + 11i at 36° from c."]}, "run_times": {"this_property": ["r²SCAN single point with independent-particle optics (9 atoms, 384 k-points, 123 bands, k·p interpolation between the k-points): 78 s on 4 vCPUs (AMD EPYC)."]}}